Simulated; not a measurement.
{"formula": "NiFe2O4", "space_group": "Imma", "property": "the elastic constants, and the bulk, shear and Young's moduli", "method": {"name": "small strains, starting from the crystal as relaxed in r²SCAN+rVV10", "program": "our DFT code", "run_in": "r²SCAN+rVV10", "as_run": ["Our DFT code strained the relaxed crystal, in r²SCAN+rVV10."], "by_quantity": ["elastic constant C₁₁, elastic constant C₁₂, elastic constant C₁₃, elastic constant C₃₃, elastic constant C₄₄, elastic constant C₆₆: r²SCAN+rVV10; in the model cell's axes, which needn't be the real crystal's"], "in_general": "The cell is strained slightly along each independent direction, its atoms are relaxed, and the elastic constants are read from the stresses, in the ground state's own method and magnetic order. The moduli are Hill's means for a dense polycrystal at 0 K. They say how a perfect crystal gives at first, and nothing of when it yields or breaks. Our DFT code, VASP or ABINIT gives the forces and stresses, and our own scripts fit the constants to them. Outside our DFT code they also relax the atoms, and they correct VASP's stress for its cutoff.", "caveats": ["The real crystal is a cubic inverse spinel, with Ni and Fe mixed on the octahedral sites. This is an ordered model of it, in Imma, whose a and b axes lie at 45° to the cube's."]}, "notes": ["Our DFT code strained the relaxed crystal, in r²SCAN+rVV10."], "values": {"bulk_modulus_in_GPa": 204, "shear_modulus_in_GPa": 72, "Young's_modulus_in_GPa": 194}, "structure": {"cell": {"a": 5.87, "b": 5.869, "c": 8.239}, "sites": [["Ni", "4a", 0, 0, 0], ["Fe", "4c", 0.25, 0.25, 0.25], ["Fe", "4e", 0, 0.25, 0.6224], ["O", "8h", 0, 0.0135, 0.2479], ["O", "8i", 0.24, 0.25, 0.0081]], "relaxed_in": "r²SCAN+rVV10", "starting_structure": "a calculated one from the Materials Project"}, "notes_on_the_results": {"notes": ["Elastic constants in GPa (atoms relaxed under strains of about 1%, x along a and y in the plane of a and b): C₁₁ = 318, C₁₂ = 138, C₁₃ = 155, C₂₂ = 308, C₂₃ = 172, C₃₃ = 276, C₄₄ = 78.3, C₅₅ = 81.9, C₆₆ = 60.1.", "A polycrystal, by Hill's mean: bulk modulus 204 GPa, shear modulus 72.1 GPa, Young's modulus 194 GPa, Poisson's ratio 0.34."]}, "run_times": {"this_calculation": ["Our DFT code, r²SCAN+rVV10 relaxation in a fixed cell for the elastic constants, 7 runs (14 atoms, 7×7×7 k-mesh, spin-polarised): from 31 s (1 step) to 2.8 min (5 steps) on 16 vCPUs (Intel Xeon), summing to 13 min."]}}